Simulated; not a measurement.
{"formula": "Ba3Er4O9", "space_group": "R32", "property": "spontaneous polarisation and its reversal", "method": {"name": "the symmetry of the structure as r²SCAN relaxed it, within 0.03 Å", "program": "our DFT code", "known_error": "A shallow polar well can be lost in this method, as that of SbSI, a real ferroelectric, was in our tests."}, "notes": ["The remaining notes are on the crystal's structure and ground state.", "A measured crystal that otherwise matches it is reported with a distortion to a lower symmetry, which the calculated one lacks.", "Er is calculated as trivalent, with its 4f electrons held in the core, so their moment and levels are left out. Its PAW file is pslibrary's, regenerated with an added f projector that was set by agreement with VASP.", "The gap in r²SCAN is usually too narrow, but the 4f levels that are left out, above all Pr's and Tb's, can really lie inside a wide gap, and make the real one narrower still."], "values": {"spontaneous_polarisation_μC_per_cm2": 0}, "structure": {"cell": {"a": 6.041, "c": 25.128}, "sites": [["Ba", "3a", 0, 0, 0], ["Ba", "6c", 0, 0, 0.4177], ["Er", "6c", 0, 0, 0.1569], ["Er", "6c", 0, 0, 0.2819], ["O", "9d", 0.5569, 0, 0], ["O", "18f", 0.0132, 0.4536, 0.4438]], "relaxed_in": "r²SCAN", "starting_structure": "a measured one from the Crystallography Open Database"}, "ground_state": {"method": "r²SCAN", "program": "our DFT code", "energy_above_hull_meV_per_atom": 11, "magnetic_order_without_4f_moments": "none"}, "notes_on_the_results": {"notes": ["The polar starting structure relaxes into one that isn't polar, and so has nothing to reverse.", "The remaining notes are on the crystal's structure and ground state.", "The crystal's relaxation began in space group R3 with 16 atoms in the primitive cell, and ended within 0.03 Å of the higher symmetry of space group R32."]}}